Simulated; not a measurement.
{"formula": "K2Ni(CO3)2·4H2O", "space_group": "P2_1/c", "property": "relaxed structure and formation energy", "method": {"name": "r²SCAN+U+rVV10 (U = 2.4 eV on Ni)", "program": "dft", "known_error": "On molecular and organic crystals with hydrogen in our tests, none with a Hubbard U, it put 14 formation energies 0.1 eV per atom below their measured enthalpies, and made volumes 5% too small, on average. Its competing phases and elements may have used any of our builds. Put on one zero, their energies agreed within 0.13 meV per atom in nine of ten, but about one magnetic run in fifty ended in another state."}, "notes": ["The hull is built from a list of measured and predicted phases of these elements, in the same method. Most of those were relaxed by a learned potential and then loosely by DFT, which in a few left the potential's cell as it was.", "The energies of the metals with a U, and of O₂, F₂ and Cl₂, each have a shift that is fitted to measured formation enthalpies.", "The formation energy leaves out zero-point energy, which matters with so much hydrogen.", "A label such as H1 counts that element's sites, in the structure's order.", "The formation energy is relative to bcc K, Ni's fitted energy, H₂ molecules, graphite and O₂'s fitted energy.", "Our list of phases has no other structure of this formula, so none was compared.", "In our tests on oxides of divalent Mn or Ni, the gap in r²SCAN with a U was mostly too narrow, by up to 1.8 eV.", "r²SCAN+U+rVV10 can choose the wrong magnetic order, or give one to a crystal that really has none."], "caution": "Some of these results are doubtful; see the notes after them.", "values": {"formation_energy_eV_per_atom": -1.428, "energy_above_hull_meV_per_atom": 0, "band_gap_eV": 4.43, "gap_is_direct": false, "least_direct_gap_eV": 4.87, "density_g_per_cm3": 2.43, "volume_Å3_per_atom": 9.76, "magnetic_order": "ferromagnetic", "kind_of_order_is_decided_in_this_method": false, "net_moment_μB_per_formula_unit": 2.0, "dimensions_of_bonding": 3, "is_polar": false, "nearest_neighbours_Å": {"H–O": 0.98, "C–O": 1.28, "Ni–O": 2.05, "K–O": 2.67}, "neighbours": {"K": "7 O at 2.67 to 2.99 Å [3 more O at 3.41 to 3.44 Å]", "Ni": "6 O (2 at 2.05, 2 at 2.07 and 2 at 2.08 Å) [NiO₆ octahedron]", "H1, H2, H3 and H4": "1 O at 0.98 to 1.01 Å, facing 1 O at 1.55 to 1.75 Å (O–H···O 164 to 173°)", "C": "3 O (1 at 1.28 and 2 at 1.29 Å)", "O1": "2 H at 1.00 and 1.01 Å (108° apart), 1 Ni at 2.07 Å and 2 K at 2.76 and 2.99 Å", "O2": "1 C at 1.29 Å, 1 Ni at 2.05 Å (C–O–Ni 130°) and 2 K at 2.72 and 2.75 Å", "O3": "2 H at 0.98 and 1.00 Å (104° apart), 1 Ni at 2.08 Å and 1 K at 2.91 Å", "O4 and O5": "1 C at 1.28 to 1.29 Å and 1 K at 2.67 to 2.70 Å"}, "shortest_distances_of_other_pairs_Å": {"K–C": 3.28, "K–Ni": 3.62}, "lowest_mixture_of_other_formulas": [{"formula": "K4(CO3)2·3H2O", "space_group": "C2/c", "share_of_atoms": 0.457, "formation_energy_eV_per_atom": -1.618, "structure_is_from": "the Materials Project"}, {"formula": "H2O", "space_group": "R-3", "share_of_atoms": 0.326, "formation_energy_eV_per_atom": -1.085, "structure_is_from": "the Materials Project"}, {"formula": "NiCO3", "space_group": "R-3c", "share_of_atoms": 0.217, "formation_energy_eV_per_atom": -1.495, "structure_is_from": "the Materials Project"}], "energy_above_that_mixture_meV_per_atom": -10}, "measured": ["Measured at 293 K: a = 6.755 Å, b = 6.156 Å, c = 12.241 Å and β = 113.27° (Zheng and Adam, Acta Crystallographica C, 1994; COD 2010072). The relaxed volume is 3.9% smaller. In the measured cell, the relaxed fractional coordinates put every atom but H within 0.13 Å of its measured place, and every H within 0.26 Å. A measured place of H is often rough, above all where it was found with X-rays, which hardly see H and put it too near the atom that it is bonded to.", "Measured: volume 10.17 Å³/atom (293 K, diffraction)."], "structure": {"cell": {"a": 6.586, "b": 6.122, "c": 12.02, "beta": 112.05}, "sites": [["K", "4e", 0.2329, 0.1367, 0.3156], ["Ni", "2a", 0, 0, 0], ["H", "4e", 0.1917, 0.654, 0.3602], ["H", "4e", 0.2032, 0.696, 0.9736], ["H", "4e", 0.3074, 0.1873, 0.5703], ["H", "4e", 0.429, 0.0905, 0.108], ["C", "4e", 0.2563, 0.6442, 0.1723], ["O", "4e", 0.101, 0.7224, 0.4012], ["O", "4e", 0.1212, 0.6948, 0.6493], ["O", "4e", 0.301, 0.1568, 0.0454], ["O", "4e", 0.3179, 0.5499, 0.2751], ["O", "4e", 0.3298, 0.5757, 0.0927]], "relaxed_in": "r²SCAN+U+rVV10 (U = 2.4 eV on Ni)", "before_relaxation": {"source": "a measured one from the Crystallography Open Database", "space_group": "P2_1/c", "cell": {"a": 6.755, "b": 6.156, "c": 12.241, "beta": 113.27}, "sites": [["K", "4e", 0.2328, 0.1456, 0.3153], ["Ni", "2a", 0, 0, 0], ["H", "4e", 0.185, 0.683, 0.373], ["H", "4e", 0.207, 0.715, 0.975], ["H", "4e", 0.306, 0.182, 0.583], ["H", "4e", 0.412, 0.107, 0.108], ["C", "4e", 0.2552, 0.6526, 0.1769], ["O", "4e", 0.1045, 0.7223, 0.407], ["O", "4e", 0.1185, 0.6891, 0.6495], ["O", "4e", 0.294, 0.1645, 0.0502], ["O", "4e", 0.3131, 0.5627, 0.2786], ["O", "4e", 0.3331, 0.5857, 0.1023]]}}, "notes_on_the_results": {"notes": ["DFT reaches this structure both by itself and after a learned potential has taken the relaxation's first steps. No distortion of lower symmetry was looked for, except any that an order of spins or orbitals brings, so the crystal may be unstable against one.", "The lowest orders that were compared lie within 1 meV per magnetic atom of each other, so in this method the crystal would order only below about 10 K, if at all, unless other pairs of spins couple more strongly.", "Through its 6 O, Ni shares corners with 2 C. Through its 3 O, C shares a corner with 1 Ni. That count leaves out K.", "The relaxed crystal is itself among the listed phases, one from the Materials Project, and the Materials Project or the COD lists a sample in its space group.", "The magnetic order is undecided, since the lowest states are too close to rank with confidence.", "Occupations of the d shells' natural orbitals, out of 1 for each spin, with U = 2.4 eV on Ni: Ni, majority 1.00 × 5 and minority 1.00 × 3, 0.14, 0.12.", "The band gap runs from the top of the valence bands at the zone-boundary point k = (0, 0.5, 0.5) in the majority spin to the bottom of the conduction bands at the zone-boundary point k = (0.5, 0, 0) in the other. The least direct gap within one spin lies at a point near k = (0.5, 0.3, 0). Here k is in the reciprocal axes of the conventional cell."]}, "run_times": {"relaxation_and_ground_state": ["The learned potential PET-OMat, first guess at the structure, which DFT may not use (46 atoms): 18 s on 4 vCPUs (AMD EPYC).", "r²SCAN+U+rVV10 single point, 15 runs: from 8 s (46 atoms, 24 k-points, light settings) to 49 s (46 atoms, 90 k-points, spin-polarised) on 16 vCPUs (AMD EPYC), summing to 5.1 min.", "r²SCAN+U+rVV10 relaxation, 2 runs (46 atoms, spin-polarised): 24 s (18 k-points, 8 steps) and 40 s (24 k-points, 10 steps) on 16 vCPUs (AMD EPYC).", "r²SCAN+U+rVV10 single point with band energies, 2 runs (46 atoms, 90 k-points, spin-polarised): 58 s (bands at 79 k-points) and 59 s (bands at 77 k-points) on 16 vCPUs (AMD EPYC).", "Together these used 2.2 vCPU-hours."]}}